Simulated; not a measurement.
{"formula": "CaZr2Pt2", "space_group": "I4/mmm", "property": "plasma frequency and Fermi velocity", "method": {"name": "r²SCAN", "program": "The DFT code and BoltzTraP2 26.3.1", "known_error": "In our tests on 28 metals, its plasma frequencies missed the measured ones by 13% in the median and were mostly too high, most of all in the magnets Fe and FeSn, at 1.7 and 2.6 times the measured."}, "notes": ["BoltzTraP2 interpolated the bands from 399 irreducible k-points. The sums over the Fermi surface are at 300 K, without spin–orbit coupling. The plasma frequency is Drude's, unscreened. All electrons are taken to have one mean free path λ, which isn't calculated. Correlations that make electrons heavier are left out."], "structure": {"cell": {"a": 4.652, "c": 10.659}, "sites": [["Ca", "2a", 0, 0, 0], ["Zr", "4d", 0, 0.5, 0.25], ["Pt", "4e", 0, 0, 0.3775]], "relaxed_in": "r²SCAN", "starting_structure": "a calculated one from the Open Quantum Materials Database"}, "values": {"plasma_frequency_eV": 3.37, "rms_fermi_velocity_1e5_m_per_s": 4.76, "resistivity_times_mean_free_path_1e-16_ohm_m2": 21.7, "lowest_plasma_frequency_eV": 3.02, "highest_plasma_frequency_eV": 3.99, "resistivity_times_mean_free_path_along_best_axis_1e-16_ohm_m2": 15.1, "resistivity_times_mean_free_path_along_worst_axis_1e-16_ohm_m2": 27.7}, "ground_state": {"method": "r²SCAN", "program": "dft", "energy_above_hull_meV_per_atom": 60, "magnetic_order": "none"}, "notes_on_the_results": {"notes": ["The plasma frequency is 3.02 eV in the ab plane and 3.99 along c, with a root mean square of 3.37. On their own k-mesh, these sums have 0.44 states per eV and atom at the Fermi level.", "The resistivity times λ is 27.7 × 10⁻¹⁶ Ω m² in the ab plane and 15.1 along c, with a harmonic mean of 21.7."]}, "run_times": {"this_property": ["r²SCAN single point with band energies, 4 runs (5 atoms, 400 k-points): from 17 s (bands at 66 k-points) to 45 s (bands at 320 k-points) on 4 vCPUs (Intel Xeon), summing to 1.9 min.", "r²SCAN single point with band energies (5 atoms, 400 k-points, bands at 399 k-points): 5 s on 16 vCPUs (AMD EPYC).", "BoltzTraP2, band interpolation and Boltzmann transport, 3 runs (5 atoms, 4 bands): from 4 s (66 irreducible k-points) to 7 s (399 irreducible k-points) on 4 vCPUs (Intel Xeon), summing to 17 s.", "Together these used 9.9 vCPU-minutes."]}}